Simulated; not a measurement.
{"formula": "Hg(OH)F", "space_group": "P2_12_12_1", "property": "orbital make-up of the electronic states", "method": {"name": "r²SCAN, with Löwdin's projections of the states", "program": "our DFT code", "known_error": "In our tests on 61 crystals, our DFT code and VASP agreed within 0.05 eV on a centre and 1 point on a share nine times in ten, but another choice of orbitals often changes a share by 10 to 60% of itself, and typically moves a centre by 0.1 eV, or by 0.3 for an early metal's d and 0.7 for a metal's p."}, "notes": ["Our DFT code projects the states on free atoms' orbitals, made orthogonal by Löwdin's method, and our own script averages over energy, so counts and shares are approximate.", "A shell's centre is the mean energy of the middle 80% of its filled states, over all its element's atoms, and its marks are the means around their 10% and 90% points. Its count includes its share of the bonds, so a formally empty shell has one too.", "What a shell has below the lowest energy that is counted, as in the 2s bands of N, O and F, is left out, so its count can be short.", "Energies are from the valence-band top, and states are counted down to −12 eV, or −17 for Hg 5d. A shell may have gaps between its marks, so its centre is a mean and needn't be a level. Weight in a distant band can pull a mark far out, and the centre too.", "The shares of the highest filled and the lowest empty state are means over any states that are degenerate with them. Those within 0.3 eV can differ, since a flatter band nearby can outweigh that state.", "These states are calculated without spin–orbit coupling, which would split Hg 5d.", "The remaining notes are on the crystal's structure and ground state.", "The gap in r²SCAN is typically 20 to 30% too narrow, by our tests."], "caution": "Some of these results are doubtful; see the notes after them.", "values": {"filled_shells": {"Hg 5d": {"electrons_per_atom": 9.8, "centre_eV": -4.61, "lower_mark_eV": -6.1, "upper_mark_eV": -2.3}, "O 2p": {"electrons_per_atom": 5.1, "centre_eV": -3.59, "lower_mark_eV": -7.0, "upper_mark_eV": -0.8}, "H 1s": {"electrons_per_atom": 0.3, "centre_eV": -6.28, "lower_mark_eV": -7.4, "upper_mark_eV": -3.5}, "F 2p": {"electrons_per_atom": 5.7, "centre_eV": -2.5, "lower_mark_eV": -4.8, "upper_mark_eV": -1.0}}, "shares_within_0.3_eV_of_the_valence_band_top_percent": {"O 2p": 39, "F 2p": 27, "Hg 5d": 25, "the rest": 9}, "shares_within_0.3_eV_of_the_conduction_band_bottom_percent": {"O 2p": 20, "Hg 5d": 11, "H 1s": 6, "F 2p": 2, "the rest": 62}, "shares_of_the_highest_filled_state_percent": {"O 2p": 38, "F 2p": 28, "Hg 5d": 26, "the rest": 9}, "shares_of_the_lowest_empty_state_percent": {"O 2p": 21, "Hg 5d": 13, "H 1s": 6, "F 2p": 1, "the rest": 60}}, "structure": {"cell": {"a": 4.945, "b": 5.969, "c": 6.921}, "sites": [["Hg", "4a", 0.2463, 0.0039, 0.1386], ["O", "4a", 0.0361, 0.9023, 0.3891], ["H", "4a", 0.1397, 0.4893, 0.1081], ["F", "4a", 0.0957, 0.392, 0.6109]], "relaxed_in": "r²SCAN", "starting_structure": "a measured one from the Crystallography Open Database"}, "ground_state": {"method": "r²SCAN", "program": "our DFT code", "energy_above_hull_meV_per_atom": 0, "magnetic_order": "none"}, "notes_on_the_results": {"notes": ["The rest of the states lies in shells that aren't named, such as most elements' outer s, or in no orbital, as between the atoms. At the conduction-band bottom it is so large that the named shells are a poor description. Most metals' empty p shells aren't projected on, so their neighbours' counts and shares take in part of that weight."]}, "run_times": {"this_property": ["Our DFT code, r²SCAN single point with density of states (16 atoms, 100 k-points, 880-point k-mesh for the density of states): 27 s on 16 vCPUs (AMD EPYC)."]}}